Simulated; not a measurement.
{"formula": "Ba6Ni5O15", "space_group": "R32", "property": "vacancy", "of": {"defect": "Ni vacancy", "charge": 0}, "method": {"name": "r²SCAN+U (U = 2.4 eV on Ni) supercell, relaxed in a fixed cell", "program": "dft"}, "notes": ["Only the neutral defect was calculated, though in a crystal with a gap a charged one may cost less.", "An element's sites are numbered in the order in which the structure lists them.", "The remaining notes are on the crystal's structure and ground state.", "In our tests on oxides of divalent Mn or Ni, the gap in r²SCAN with a U was mostly too narrow, by up to 1.8 eV.", "r²SCAN+U can choose the wrong magnetic order, or give one to a crystal that really has none."], "caution": "Some of these results are doubtful; see the notes after them.", "values": {"formation_energy_with_its_atom_put_in_its_element_eV": null, "element_as": null, "change_of_net_moment_muB": null}, "structure": {"cell": {"a": 9.937, "c": 12.726}, "sites": [["Ba", "9d", 0.6487, 0, 0], ["Ba", "9e", 0.3355, 0, 0.5], ["Ni", "3a", 0, 0, 0], ["Ni", "6c", 0, 0, 0.2099], ["Ni", "6c", 0, 0, 0.4049], ["O", "9e", 0.8564, 0, 0.5], ["O", "18f", 0.0076, 0.1499, 0.6865], ["O", "18f", 0.0141, 0.8596, 0.1239]], "relaxed_in": "r²SCAN+U (U = 2.4 eV on Ni)", "starting_structure": "a calculated one from the Materials Project"}, "ground_state": {"method": "r²SCAN+U", "program": "dft", "energy_above_hull_meV_per_atom": 0, "magnetic_order": "ferromagnetic", "kind_of_order_is_decided_in_this_method": false}, "notes_on_the_results": {"notes": ["Another defect let the crystal relax to a form that is 2 meV per atom lower, so the crystal is unstable at 0 K, and these numbers are for the undistorted form.", "Its energy isn't settled. One O lies 7.3 Å away, about as far as the supercell reaches, yet its bond to one Ni, which is 7.1 Å from the defect, goes from 2.55 to 2.89 Å. So the distortion may be that of the defect and its copies together, and a lone one's may differ. In a supercell of 104 atoms that repeats every 12.2 Å, the calculation gave 3.48 eV for the vacancy on Ni1, against Ni's fitted energy. The vacancy is set against the supercell relaxed without it, which lies 0.03 eV above the undistorted crystal. The cell's net moment changed by −4.00 μB. A lone vacancy's energy in this crystal may be very different, so nothing here counts as a value. A learned potential (PET-OMat) gave DFT its first guess. Two further starting structures for DFT, on one of the sites, had a new bond between two of the vacancy's anions. Those gave no clearly lower form.", "The remaining notes are on the crystal's structure and ground state.", "The magnetic order is undecided, since the lowest states are too close to rank with confidence. The spins lie 7.1 Å or more apart and hardly couple, so they would be paramagnetic at all but the lowest temperatures."]}, "run_times": {"this_property": ["The learned potential PET-OMat, relaxations of a supercell with a vacancy (103 atoms, 3 defect positions): 84 s on 16 vCPUs (AMD EPYC).", "r²SCAN+U relaxation in a fixed cell, 9 runs (4 k-points, spin-polarised): from 2.9 min (104 atoms, 8 steps) to 7.5 min (103 atoms, 20 steps) on 16 vCPUs, summing to 49 min.", "r²SCAN+U single point (26 atoms, 16 k-points, spin-polarised): 26 s on 4 vCPUs (AMD EPYC).", "r²SCAN+U single point, 3 runs (spin-polarised): from 25 s (26 atoms, 108 k-points) to 10 min (104 atoms, 3×3×3 k-mesh) on 16 vCPUs (AMD EPYC), summing to 19 min.", "Together these used 18 vCPU-hours.", "Its runs, timed or not, include those on the perfect crystal, but not any shared ones behind its element's energy."]}}